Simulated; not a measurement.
{"material": "amorphous SiO₂/largely crystalline HfO₂ with an oxide layer of 50% V and 50% Zr", "family": "dipole layers between amorphous silica and largely crystalline hafnia", "design": {"dopant": "V", "codopant": "Zr", "share": 50}, "added_cations_1e14_per_cm2": {"V": 3.63, "Zr": 3.63}, "method": "Learned potentials made this structure. NEP89 quenched the two films, and PET-MAD relaxed them, and then, with every mass set to 25 u, melted the middle of the stack at 5000 K, held it at 3200 K for 4.5 ps, cooled it to 1400 K in 9 ps and then to 100 K, and relaxed it. r²SCAN at 500 eV (PAW, Γ point, dipole correction) then relaxed it for up to 12 steps, towards 0.12 eV/Å. Atoms tagged 0 stayed where the potentials put them, and those tagged 2 moved as one body. The undoped stacks' and crystalline oxides' values were calculated beforehand in the DFT code, with the same PAW files. A threshold shift is the vacuum step of a blank, which is the same stack with a layer of HfO₂, less this stack's.", "check_against_measurements": "This method missed its check: for six elements, differences between mean shifts were 0.32 V off, where 0.25 was allowed and predicting no change gives 0.44. That supports a large change's direction, and not its size. The other quantities are unchecked. No measured shift was compared for V. No measured shift was compared for Zr.", "limits": "There is no silicon channel, gate metal or fixed charge, and the layer was put at the interface by hand. The potentials have no explicit long-range electrostatics. PET-MAD's energies favour large dipoles more than r²SCAN's do, so it probably exaggerates differences between layers. The slab's free faces can set its gap. The melt's height is fixed by an assumed volume for each oxide, which the added thickness mostly repeats.", "note": "This is one small glass. Its step scatters from glass to glass by 0.6 to 1.2 V, depending on the layer, so only the mean of many is a prediction. A state's shares are as the DFT code divides it among the atoms, and another division would give other shares.", "zero_of_the_shifts": "The blank only adds HfO₂ to HfO₂, which should shift nothing, yet its vacuum step lies 0.26 ± 0.05 V from that of the stack with no layer, for an unknown cause. So the zero of these shifts is unsure by about that much, and those from the blank were mostly more negative than the measured ones. This layer's mean shift is negative from the blank and positive from the stack with no layer, so the calculation doesn't show which way it moves a threshold.", "threshold_shift_of_all_cells_V": {"mean": -0.211, "standard_error": 0.069, "cells": 127, "mean_from_the_stack_with_no_layer": 0.052}, "r2SCAN": {"vacuum_step_hafnia_less_silica_eV": -2.357, "slab_gap_eV": 2.233, "highest_filled_state_shares": {"O": 0.96, "Si": 0.02, "Hf": 0.0, "Zr": 0.02, "V": 0.0}, "lowest_empty_state_shares": {"O": 0.23, "Si": 0.0, "Hf": 0.02, "Zr": 0.01, "V": 0.75}, "threshold_shift_V": 0.837, "largest_force_left_eV_per_angstrom": 0.044, "dopants": {"V": {"effective_coordination_number": 3.76, "oxygen_bond_angstrom": 1.716, "share_of_its_oxygens_on_Si": 0.07, "share_of_its_oxygens_on_Hf": 0.47}, "Zr": {"effective_coordination_number": 4.48, "oxygen_bond_angstrom": 2.035, "share_of_its_oxygens_on_Si": 0.19, "share_of_its_oxygens_on_Hf": 0.38}}, "Si_O_Si_bridges": 46, "oxygens_on_one_Si": 4, "O_O_bonds": 0}, "structure_from_the_learned_potentials": {"cell_angstrom": [10.5, 10.5, 30.0], "elements": "O Si O Si O O O Si O O Si Si O O Si Si O Si O Si O O O O O O Si O O Si Si O Si O O O O O O O O O Si O Si Si Si Si O O O O O O O O Si Si O O O O Si Si O O Si O O O O Si O O Hf O Hf O O O O O O O Hf Hf O Hf O O O O O O O O O O O Hf O Hf O O O Hf Hf O Hf O Hf O O O O Hf O O O O O Hf Hf Hf O Hf O Hf O O O O O Hf Hf O Hf Hf Hf O Hf O Hf O O Zr O O O V O O O O O O Zr O O O V O O Zr V Zr V O O O", "tags": "10011010111001110001011000111001110010000001100101111000100010110011111012112111111111122212211122222221211122212221212122211111222121122221112211111111111111111111111111", "positions_angstrom": [[5.849, 1.188, 12.944], [8.084, 5.656, 6.777], [2.458, 1.23, 7.973], [0.816, 1.456, 12.029], [3.957, 6.121, 10.108], [4.621, 7.228, 5.682], [2.534, 3.112, 10.006], [8.967, 0.831, 7.362], [3.726, 7.349, 12.429], [5.695, 9.171, 12.926], [3.001, 3.376, 11.537], [7.81, 8.662, 6.979], [7.625, 8.585, 8.612], [6.259, 5.008, 10.632], [3.006, 6.359, 11.409], [6.549, 9.128, 9.718], [8.011, 5.58, 8.406], [2.859, 3.557, 5.944], [8.404, 7.239, 6.45], [6.639, 6.517, 11.133], [5.014, 1.647, 7.42], [8.212, 6.746, 10.777], [10.059, 2.442, 11.874], [6.356, 9.006, 6.347], [0.539, 3.223, 8.142], [4.599, 8.04, 8.146], [6.051, 3.419, 10.933], [9.33, 4.505, 10.588], [6.226, 6.666, 12.696], [5.016, 5.669, 6.096], [3.93, 6.607, 8.572], [5.926, 7.782, 10.372], [1.223, 7.39, 9.385], [2.631, 4.891, 11.991], [9.648, 1.973, 6.413], [4.716, 5.544, 7.674], [1.077, 0.761, 10.575], [10.43, 6.488, 9.13], [6.643, 5.344, 6.012], [5.637, 10.237, 8.935], [2.336, 6.854, 8.33], [2.965, 3.714, 7.556], [6.07, 1.26, 8.567], [7.433, 2.971, 11.648], [5.08, 7.718, 13.253], [10.417, 3.417, 6.623], [4.815, 8.59, 6.616], [9.59, 9.778, 12.778], [9.85, 0.458, 8.656], [9.74, 9.512, 11.137], [8.175, 0.019, 13.09], [2.175, 2.276, 12.421], [1.673, 7.111, 10.914], [3.967, 4.629, 5.349], [7.546, 1.38, 7.92], [0.984, 8.976, 9.221], [6.669, 10.385, 12.486], [3.644, 0.997, 6.831], [3.87, 9.921, 6.401], [9.304, 4.615, 6.392], [4.625, 3.253, 11.766], [1.226, 3.705, 5.641], [9.03, 5.831, 9.694], [8.931, 3.583, 11.885], [8.76, 9.914, 6.574], [3.258, 1.998, 5.585], [0.099, 10.165, 9.88], [3.406, 7.589, 18.828], [5.893, 2.418, 9.679], [8.88, 4.197, 13.386], [7.032, 10.1, 10.918], [2.073, 2.758, 8.508], [1.471, 5.277, 20.808], [3.313, 9.083, 22.829], [8.331, 3.716, 19.287], [8.632, 7.712, 21.048], [1.561, 7.968, 23.114], [5.156, 10.347, 20.808], [3.411, 10.132, 19.033], [6.801, 2.39, 18.93], [8.675, 10.471, 20.221], [9.074, 8.206, 16.803], [4.734, 3.593, 17.114], [3.558, 4.849, 19.48], [3.297, 0.967, 20.554], [3.183, 6.49, 20.534], [6.569, 10.339, 18.676], [10.312, 0.056, 24.217], [8.56, 4.153, 24.643], [5.059, 4.152, 24.651], [3.275, 5.806, 16.368], [8.563, 1.347, 24.592], [1.564, 9.407, 24.641], [5.083, 7.455, 20.884], [10.283, 8.112, 19.097], [5.098, 2.429, 20.949], [10.311, 9.083, 22.828], [8.56, 9.405, 24.643], [5.061, 6.596, 24.594], [3.313, 5.303, 24.219], [10.308, 1.306, 22.633], [3.313, 0.052, 24.22], [1.558, 6.597, 24.586], [8.462, 2.431, 20.979], [1.557, 1.348, 24.59], [10.353, 1.166, 20.449], [10.355, 6.55, 20.422], [0.353, 0.241, 18.423], [6.812, 0.054, 24.22], [3.314, 3.833, 22.828], [8.56, 2.717, 23.117], [8.733, 5.279, 20.474], [6.807, 3.834, 22.83], [3.313, 1.306, 22.637], [5.062, 9.404, 24.647], [1.664, 3.788, 19.429], [6.806, 6.557, 22.638], [6.115, 4.232, 14.416], [6.809, 9.085, 22.827], [1.544, 2.473, 21.013], [10.311, 6.555, 22.633], [8.56, 7.968, 23.117], [6.81, 5.302, 24.221], [1.648, 9.088, 18.898], [1.788, 3.709, 17.288], [8.556, 9.122, 18.622], [4.816, 0.89, 15.756], [5.09, 8.965, 19.231], [1.564, 4.155, 24.643], [3.312, 6.556, 22.636], [5.065, 1.347, 24.596], [10.168, 2.601, 16.296], [8.563, 6.594, 24.587], [5.0, 3.455, 19.128], [7.03, 6.538, 20.545], [10.312, 3.831, 22.828], [5.061, 7.966, 23.118], [1.563, 2.717, 23.116], [10.312, 5.303, 24.216], [1.633, 7.797, 20.85], [6.831, 1.021, 20.469], [1.98, 8.747, 16.959], [5.06, 2.716, 23.12], [6.81, 1.308, 22.636], [0.234, 5.247, 18.606], [3.626, 7.823, 16.5], [0.194, 0.043, 15.72], [7.906, 6.424, 15.177], [6.419, 4.877, 19.569], [3.281, 4.121, 16.356], [3.395, 3.434, 14.85], [9.508, 8.492, 13.807], [4.583, 7.692, 14.768], [10.236, 2.769, 19.143], [6.996, 7.84, 19.015], [0.361, 0.282, 13.062], [6.439, 0.182, 16.499], [5.128, 8.947, 17.19], [7.09, 2.117, 15.524], [1.475, 10.457, 20.63], [10.389, 4.294, 17.023], [3.228, 2.349, 19.113], [8.513, 0.29, 17.253], [5.32, 2.355, 14.468], [10.132, 0.918, 16.882], [7.866, 4.209, 15.089], [8.455, 8.018, 15.243], [8.541, 4.28, 17.317], [7.179, 9.168, 15.324], [10.45, 5.239, 15.762]]}, "structure_after_r2SCAN": {"cell_angstrom": [10.5, 10.5, 30.0], "elements": "O Si O Si O O O Si O O Si Si O O Si Si O Si O Si O O O O O O Si O O Si Si O Si O O O O O O O O O Si O Si Si Si Si O O O O O O O O Si Si O O O O Si Si O O Si O O O O Si O O Hf O Hf O O O O O O O Hf Hf O Hf O O O O O O O O O O O Hf O Hf O O O Hf Hf O Hf O Hf O O O O Hf O O O O O Hf Hf Hf O Hf O Hf O O O O O Hf Hf O Hf Hf Hf O Hf O Hf O O Zr O O O V O O O O O O Zr O O O V O O Zr V Zr V O O O", "tags": "10011010111001110001011000111001110010000001100101111000100010110011111012112111111111122212211122222221211122212221212122211111222121122221112211111111111111111111111111", "positions_angstrom": [[6.138, 1.18, 12.969], [8.084, 5.656, 6.777], [2.458, 1.23, 7.973], [0.88, 1.468, 11.947], [3.985, 6.156, 10.115], [4.621, 7.228, 5.682], [2.547, 3.15, 9.997], [8.967, 0.831, 7.362], [3.798, 7.379, 12.439], [5.835, 9.154, 12.875], [3.045, 3.421, 11.521], [7.81, 8.662, 6.979], [7.625, 8.585, 8.612], [6.27, 5.016, 10.506], [3.042, 6.401, 11.418], [6.575, 9.148, 9.708], [8.011, 5.58, 8.406], [2.859, 3.557, 5.944], [8.404, 7.239, 6.45], [6.679, 6.493, 11.054], [5.014, 1.647, 7.42], [8.26, 6.716, 10.765], [10.016, 2.279, 11.652], [6.356, 9.006, 6.347], [0.539, 3.223, 8.142], [4.599, 8.04, 8.146], [6.087, 3.45, 10.911], [9.392, 4.466, 10.503], [6.3, 6.588, 12.626], [5.016, 5.669, 6.096], [3.93, 6.607, 8.572], [5.968, 7.805, 10.381], [1.227, 7.393, 9.385], [2.688, 4.931, 12.004], [9.648, 1.973, 6.413], [4.716, 5.544, 7.674], [1.199, 0.742, 10.523], [10.43, 6.488, 9.13], [6.643, 5.344, 6.012], [5.637, 10.237, 8.935], [2.336, 6.854, 8.33], [2.965, 3.714, 7.556], [6.07, 1.26, 8.567], [7.458, 3.126, 11.73], [5.222, 7.695, 13.158], [10.417, 3.417, 6.623], [4.815, 8.59, 6.616], [9.801, 9.744, 12.738], [9.85, 0.458, 8.656], [9.838, 9.526, 11.113], [8.334, -0.172, 13.115], [2.163, 2.359, 12.397], [1.702, 7.14, 10.917], [3.967, 4.629, 5.349], [7.546, 1.38, 7.92], [0.984, 8.976, 9.221], [6.849, 10.332, 12.456], [3.644, 0.997, 6.831], [3.87, 9.921, 6.401], [9.304, 4.615, 6.392], [4.663, 3.27, 11.713], [1.226, 3.705, 5.641], [9.052, 5.812, 9.663], [9.036, 3.546, 11.794], [8.76, 9.914, 6.574], [3.258, 1.998, 5.585], [0.154, 10.194, 9.845], [4.29, 7.475, 18.858], [5.978, 2.39, 9.708], [9.31, 4.111, 13.293], [7.149, 10.122, 10.874], [2.073, 2.758, 8.508], [2.408, 5.16, 20.777], [4.276, 8.935, 22.806], [9.259, 3.594, 19.262], [9.579, 7.562, 21.044], [2.524, 7.821, 23.091], [6.121, 10.219, 20.78], [4.339, 10.004, 19.049], [7.739, 2.259, 18.889], [9.596, 10.344, 20.181], [9.923, 8.082, 16.715], [5.586, 3.428, 17.083], [4.51, 4.719, 19.48], [4.251, 0.85, 20.531], [4.122, 6.357, 20.521], [7.499, 10.214, 18.616], [11.274, -0.092, 24.194], [9.523, 4.005, 24.62], [6.022, 4.005, 24.627], [4.125, 5.685, 16.459], [9.526, 1.199, 24.569], [2.526, 9.259, 24.618], [6.032, 7.316, 20.858], [11.188, 7.969, 19.078], [6.047, 2.308, 20.918], [11.273, 8.935, 22.804], [9.523, 9.257, 24.62], [6.024, 6.448, 24.57], [4.275, 5.155, 24.196], [11.271, 1.158, 22.609], [4.276, -0.096, 24.196], [2.521, 6.449, 24.563], [9.408, 2.303, 20.951], [2.52, 1.201, 24.566], [11.27, 1.04, 20.421], [11.276, 6.413, 20.394], [1.207, 0.084, 18.439], [7.774, -0.094, 24.196], [4.276, 3.685, 22.805], [9.522, 2.57, 23.094], [9.663, 5.147, 20.452], [7.77, 3.686, 22.806], [4.276, 1.158, 22.614], [6.024, 9.256, 24.623], [2.592, 3.662, 19.429], [7.769, 6.409, 22.614], [6.746, 4.161, 14.599], [7.772, 8.937, 22.804], [2.486, 2.349, 20.993], [11.274, 6.407, 22.61], [9.523, 7.82, 23.094], [7.772, 5.154, 24.198], [2.55, 8.968, 18.985], [2.669, 3.558, 17.31], [9.506, 9.018, 18.524], [5.598, 0.768, 15.896], [6.029, 8.828, 19.198], [2.527, 4.007, 24.62], [4.275, 6.408, 22.612], [6.027, 1.199, 24.572], [11.096, 2.465, 16.293], [9.525, 6.446, 24.564], [5.942, 3.332, 19.091], [7.974, 6.416, 20.513], [11.275, 3.683, 22.805], [6.024, 7.818, 23.095], [2.526, 2.569, 23.092], [11.275, 5.155, 24.193], [2.556, 7.666, 20.858], [7.778, 0.886, 20.432], [2.77, 8.658, 17.049], [6.023, 2.568, 23.096], [7.772, 1.16, 22.612], [1.122, 5.107, 18.587], [4.385, 7.73, 16.562], [1.227, -0.053, 15.7], [8.641, 6.255, 15.187], [7.366, 4.752, 19.522], [4.114, 4.011, 16.386], [4.094, 3.321, 14.875], [9.98, 8.438, 13.73], [4.937, 7.642, 14.716], [11.17, 2.635, 19.117], [7.96, 7.735, 19.001], [0.482, 0.331, 13.043], [7.294, 0.088, 16.48], [5.97, 8.788, 17.192], [7.864, 1.97, 15.496], [2.408, 10.353, 20.64], [11.271, 4.16, 16.998], [4.166, 2.23, 19.098], [9.445, 0.156, 17.132], [5.984, 2.263, 14.615], [11.082, 0.784, 16.849], [8.547, 4.113, 15.1], [9.141, 7.868, 15.221], [9.434, 4.139, 17.285], [7.844, 8.958, 15.352], [11.36, 5.104, 15.737]]}, "run_times": ["melt and quench of 2 cells with the learned potential PET-MAD, 64 runs (170 atoms): 2,926 to 6,431 s each on 4 vCPUs (AMD EPYC, Intel Xeon).", "r²SCAN relaxation, 128 runs (170 atoms): 110 to 1,240 s each on 16 vCPUs (AMD EPYC, Intel Xeon).", "HSE06 single point, 3 runs (170 atoms): 637 to 2,384 s each on 16 vCPUs (AMD EPYC, Intel Xeon)."]}